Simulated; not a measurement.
{"formula": "ZnGa2Te2Se2", "space_group": "P1", "property": "phonon spectrum", "method": {"name": "harmonic phonons by finite displacements in r²SCAN+rVV10", "program": "The DFT code for the forces and phonopy 4.13 for the interpolation, with our own scripts for the force constants and sums", "known_error": "In our tests of r²SCAN on insulators without moments, the highest optical frequency at Γ, without any longitudinal shift, was typically 1.3% from the measured one (91 crystals) and the entropy at 298 K 1.2% (62), with nine in ten within about 6 and 4%, but one soft polar mode was 30% too low."}, "notes": ["The force constants are from frozen waves at 8 distinct wavevectors, on a superlattice that is at least 11 Å across.", "The LO–TO splitting is from Born charges and ε∞ found by perturbation theory with r²SCAN.", "The optical frequencies at Γ are without the shift of the longitudinal modes.", "The sums over the modes are given whether or not the crystal survives to each temperature, and leave out anharmonicity and thermal expansion.", "An instability between the calculated wavevectors could be missed, as could a weak one to a uniform strain.", "The Debye temperature is that of a Debye spectrum with the same mean frequency, and can lie far from the usual one, which rests on the sound waves.", "The dispersion's lines are in the reciprocal axes of the conventional cell, and run from Γ up to the wave that doubles the primitive cell. A point with * is interpolated, which is least sure for the lowest branches, and can make a real mode imaginary. At ζ = 0 the longitudinal modes have their shift for that direction.", "Wavevectors q are in the reciprocal axes of the conventional cell.", "The values leave out spin–orbit coupling.", "The remaining notes are on the crystal's structure and ground state.", "The gap in r²SCAN+rVV10 is typically 20 to 30% too narrow, by our tests.", "With spin–orbit coupling a gap in r²SCAN+rVV10 is usually too narrow, so it needn't be nearer the real one than the gap without."], "structure": {"cell": {"a": 5.717, "b": 5.787, "c": 6.928, "alpha": 113.6, "beta": 113.98, "gamma": 90.07}, "sites": [["Zn", "1a", 0, 0, 0], ["Ga", "1a", 0.2722, 0.7675, 0.4973], ["Ga", "1a", 0.4993, 0.535, 0.9952], ["Te", "1a", 0.0995, 0.1506, 0.7246], ["Te", "1a", 0.868, 0.3905, 0.2714], ["Se", "1a", 0.3942, 0.9025, 0.2544], ["Se", "1a", 0.6319, 0.6291, 0.7386]], "relaxed_in": "r²SCAN+rVV10", "starting_structure": "a calculated one from the Open Quantum Materials Database"}, "values": {"has_imaginary_modes": false, "highest_frequency_cm-1": 259, "optical_frequencies_at_gamma_cm-1": [69, 71, 83, 91, 92, 113, 125, 156, 170, 176, 186, 197, 205, 214, 220, 228, 234, 242], "highest_longitudinal_frequency_at_gamma_cm-1": 259, "frequencies_at_zone_boundary_cm-1": {"q = (1/2, 1/2, 0)": [40, 47, 53, 57, 59, 69, 82, 93, 115, 142, 158, 167, 177, 185, 199, 207, 214, 226, 234, 236, 247], "q = (1/2, 1/2, 1/2)": [40, 47, 52, 57, 59, 69, 81, 94, 116, 142, 161, 164, 175, 187, 202, 206, 215, 224, 230, 240, 247], "q = (0, 1/2, 1/2)": [42, 55, 67, 71, 76, 81, 84, 97, 104, 130, 141, 158, 176, 193, 195, 200, 214, 227, 235, 244, 248], "q = (1/2, 0, 1/2)": [43, 57, 64, 71, 76, 79, 88, 92, 105, 129, 141, 158, 178, 194, 196, 198, 212, 226, 238, 242, 247], "q = (1/2, 0, 0)": [46, 58, 63, 73, 75, 76, 83, 94, 108, 129, 138, 161, 178, 189, 198, 203, 215, 228, 233, 236, 251], "q = (0, 1/2, 0)": [49, 58, 60, 70, 73, 82, 86, 91, 108, 129, 139, 164, 177, 190, 198, 202, 215, 229, 234, 237, 246], "q = (0, 0, 1/2)": [56, 56, 58, 59, 68, 74, 76, 85, 95, 126, 156, 168, 174, 186, 203, 206, 212, 228, 242, 246, 253]}, "dispersion_cm-1": {"(ζ, 0, 0)": {"ζ = 0": [0, 0, 0, 69, 71, 83, 91, 92, 114, 125, 155, 171, 178, 186, 201, 205, 218, 223, 233, 241, 249], "ζ = 1/8*": [16, 21, 28, 70, 73, 80, 89, 91, 113, 125, 154, 169, 177, 188, 200, 204, 218, 223, 234, 240, 249], "ζ = 1/4*": [31, 40, 52, 70, 73, 77, 85, 90, 111, 125, 150, 166, 177, 191, 199, 202, 218, 224, 235, 237, 250], "ζ = 3/8*": [42, 53, 64, 69, 74, 78, 83, 92, 109, 126, 144, 162, 177, 190, 198, 202, 216, 226, 234, 237, 250], "ζ = 1/2": [46, 58, 63, 73, 75, 76, 83, 94, 108, 129, 138, 161, 178, 189, 198, 203, 215, 228, 233, 236, 251]}, "(0, ζ, 0)": {"ζ = 0": [0, 0, 0, 70, 71, 83, 91, 92, 115, 125, 156, 170, 176, 187, 203, 205, 215, 227, 231, 240, 247], "ζ = 1/8*": [16, 22, 26, 71, 72, 80, 88, 92, 113, 125, 155, 169, 177, 188, 202, 205, 215, 227, 232, 240, 247], "ζ = 1/4*": [31, 40, 49, 70, 73, 80, 84, 91, 110, 126, 152, 166, 177, 189, 201, 204, 215, 228, 233, 239, 246], "ζ = 3/8*": [43, 53, 63, 66, 73, 82, 84, 91, 108, 127, 144, 164, 177, 190, 199, 203, 215, 229, 234, 238, 246], "ζ = 1/2": [49, 58, 60, 70, 73, 82, 86, 91, 108, 129, 139, 164, 177, 190, 198, 202, 215, 229, 234, 237, 246]}, "(0, 0, ζ)": {"ζ = 0": [0, 0, 0, 69, 71, 83, 91, 92, 116, 125, 156, 170, 177, 186, 203, 210, 216, 220, 229, 238, 254], "ζ = 1/8*": [15, 19, 26, 68, 71, 81, 88, 91, 112, 128, 157, 168, 176, 185, 203, 209, 216, 222, 231, 239, 254], "ζ = 1/4*": [31, 35, 50, 66, 70, 76, 82, 85, 105, 130, 160, 164, 175, 185, 204, 207, 214, 225, 236, 242, 254], "ζ = 3/8*": [46, 48, 62, 65, 69, 73, 78, 80, 99, 128, 158, 166, 174, 186, 203, 206, 213, 227, 240, 245, 253], "ζ = 1/2": [56, 56, 58, 59, 68, 74, 76, 85, 95, 126, 156, 168, 174, 186, 203, 206, 212, 228, 242, 246, 253]}}, "density_of_states": {"bin_width_cm-1": 20, "percent_of_modes": [0, 2, 10, 17, 9, 4, 4, 7, 8, 8, 11, 12, 7]}, "mean_frequency_cm-1": 144, "mean_frequency_by_element_cm-1": {"Zn": 141, "Ga": 170, "Te": 114, "Se": 149}, "debye_temperature_of_the_mean_frequency_K": 276, "widest_gap_cm-1": 0, "zero_point_energy_meV_per_atom": 26.7, "vibrational_free_energy_meV_per_atom": {"50 K": 26, "100 K": 20, "200 K": -3, "298 K": -38, "600 K": -187, "1000 K": -445}, "vibrational_entropy_J_per_K_mol_atoms": {"50 K": 5.7, "100 K": 15.0, "200 K": 29.1, "298 K": 38.3, "600 K": 55.3, "1000 K": 68.0}, "isochoric_heat_capacity_J_per_K_mol_atoms": {"50 K": 9.4, "100 K": 17.3, "200 K": 22.5, "298 K": 23.8, "600 K": 24.6, "1000 K": 24.8}, "isochoric_specific_heat_at_298_K_J_per_g_K": 0.269, "mean_on_site_force_constant_N_per_m": {"Zn": 90, "Ga": 141, "Te": 122, "Se": 125}, "rms_displacement_along_one_axis_at_298_K_Å": {"Zn": 0.118, "Ga": 0.107, "Te": 0.104, "Se": 0.105}, "rms_displacement_along_one_axis_at_0_K_Å": {"Zn": 0.049, "Ga": 0.045, "Te": 0.04, "Se": 0.044}, "rms_displacement_by_axis_at_298_K_Å": {"Zn": {"a": 0.117, "b": 0.116, "c": 0.117}, "Ga": {"a": 0.109, "b": 0.109, "c": 0.104}, "Te": {"a": 0.106, "b": 0.102, "c": 0.104}, "Se": {"a": 0.103, "b": 0.107, "c": 0.1}}}, "ground_state": {"method": "r²SCAN+rVV10", "program": "dft", "energy_above_hull_meV_per_atom": 15, "magnetic_order": "none"}, "notes_on_the_results": {"notes": ["The zone's boundary is listed only where a wave doubles the cell. The softest mode there has 42% of its kinetic energy on Te, 26% on Ga, 21% on Se and 12% on Zn.", "The spectrum has no gap wider than 6 cm⁻¹."]}, "run_times": {"this_property": ["r²SCAN+rVV10 single point, 190 runs: from 10 s (7 atoms, 192 k-points) to 30 s (14 atoms, 96 k-points) on 16 vCPUs (AMD EPYC), summing to 67 min.", "r²SCAN DFPT permittivity and Born charges with their ground state (7 atoms, 96 k-points, 294-point k-mesh for the density and further k-points of its own for the field's response): 2.7 min on 16 vCPUs (AMD EPYC).", "phonopy, phonon spectrum and thermal properties from given force constants (7 atoms): 3 s on 4 vCPUs (AMD EPYC).", "phonopy, phonon density of states from given force constants (7 atoms): 2 s on 4 vCPUs (AMD EPYC).", "phonopy, phonon dispersion from given force constants (7 atoms): 1 s on 4 vCPUs (AMD EPYC).", "Together these used 19 vCPU-hours."]}}